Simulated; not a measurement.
{"formula": "Rb2Mo(O2)4", "space_group": "P2_1/c", "property": "electric field gradients and quadrupole couplings", "method": {"name": "r²SCAN", "program": "dft", "known_error": "In our tests on 74 crystals, 83 quadrupole couplings of various elements lay typically 10% from the measured ones, and within 25% four times in five, though small ones can be far off."}, "notes": ["The gradients are for atoms at rest. Vzz is the tensor's principal value of largest size. A coupling is the size of eQVzz/h, for the isotope's tabulated quadrupole moment Q (Stone, IAEA, INDC(NDS)-0833, 2021). A site's number counts its element's sites in the structure's order.", "The remaining notes are on the crystal's structure and ground state.", "The gap in r²SCAN is typically 20 to 30% too narrow, by our tests."], "caution": "Some of these results are doubtful; see the notes after them.", "values": {"sites": {"Rb1": {"Vzz_1e21_V_per_m2": 2.58, "asymmetry": 0.83, "Vzz_axis": "at 80° to its shortest bond (to O)", "isotope": "87Rb", "quadrupole_coupling_size_MHz": 8.34, "highest_NQR_line_MHz": 4.62}, "Rb2": {"Vzz_1e21_V_per_m2": -3.05, "asymmetry": 0.27, "Vzz_axis": "at 34° to its shortest bond (to O)", "isotope": "87Rb", "quadrupole_coupling_size_MHz": 9.83, "highest_NQR_line_MHz": 4.98}, "Mo": {"Vzz_1e21_V_per_m2": -9.14, "asymmetry": 0.12, "isotope": "95Mo", "quadrupole_coupling_size_MHz": 4.86, "highest_NQR_line_MHz": 1.45}, "O1": {"Vzz_1e21_V_per_m2": 26.7, "asymmetry": 0.45, "isotope": "17O", "quadrupole_coupling_size_MHz": 16.5, "highest_NQR_line_MHz": 4.77}, "O2": {"Vzz_1e21_V_per_m2": 27.0, "asymmetry": 0.69, "isotope": "17O", "quadrupole_coupling_size_MHz": 16.7, "highest_NQR_line_MHz": 4.65}, "O3": {"Vzz_1e21_V_per_m2": 27.3, "asymmetry": 0.71, "isotope": "17O", "quadrupole_coupling_size_MHz": 16.9, "highest_NQR_line_MHz": 4.69}, "O4": {"Vzz_1e21_V_per_m2": 27.2, "asymmetry": 0.45, "isotope": "17O", "quadrupole_coupling_size_MHz": 16.8, "highest_NQR_line_MHz": 4.87}, "O5": {"Vzz_1e21_V_per_m2": 27.0, "asymmetry": 0.7, "isotope": "17O", "quadrupole_coupling_size_MHz": 16.7, "highest_NQR_line_MHz": 4.65}, "O6": {"Vzz_1e21_V_per_m2": 26.3, "asymmetry": 0.49, "isotope": "17O", "quadrupole_coupling_size_MHz": 16.3, "highest_NQR_line_MHz": 4.68}, "O7": {"Vzz_1e21_V_per_m2": 26.8, "asymmetry": 0.71, "isotope": "17O", "quadrupole_coupling_size_MHz": 16.6, "highest_NQR_line_MHz": 4.61}, "O8": {"Vzz_1e21_V_per_m2": 26.8, "asymmetry": 0.44, "isotope": "17O", "quadrupole_coupling_size_MHz": 16.6, "highest_NQR_line_MHz": 4.8}}}, "structure": {"cell": {"a": 6.925, "b": 8.621, "c": 13.274, "beta": 116.52}, "sites": [["Rb", "4e", 0.0102, 0.0237, 0.2684], ["Rb", "4e", 0.3439, 0.1908, 0.0899], ["Mo", "4e", 0.3183, 0.7223, 0.0858], ["O", "4e", 0.0769, 0.697, 0.6098], ["O", "4e", 0.1456, 0.7375, 0.9213], ["O", "4e", 0.2078, 0.5114, 0.0827], ["O", "4e", 0.2772, 0.6236, 0.4688], ["O", "4e", 0.2818, 0.6211, 0.6831], ["O", "4e", 0.3617, 0.5588, 0.1959], ["O", "4e", 0.3694, 0.2323, 0.8404], ["O", "4e", 0.427, 0.1449, 0.4251]], "relaxed_in": "r²SCAN", "starting_structure": "a calculated one from the Materials Cloud three-dimensional crystals database, as copied in the data set Massive Atomic Diversity"}, "ground_state": {"method": "r²SCAN", "program": "dft", "energy_above_hull_meV_per_atom": 277, "magnetic_order": "none"}, "notes_on_the_results": {"notes": ["Where the asymmetry is near 1, Vzz's sign and axis say little."]}, "run_times": {"this_property": ["r²SCAN single point with electric field gradients (44 atoms, 72 k-points): 33 s on 16 vCPUs (Intel Xeon)."]}}